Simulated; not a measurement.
{"film": "amorphous Ga–Zn oxide (Ga:Zn = 1:2)", "defect": "an oxygen vacancy", "method": "Plane-wave PAW DFT in VASP 6.6.1, with the potentials In_d, Ga_d_GW, Zn, O and H, at 450 eV, in a periodic amorphous cell of about 72 metal atoms, made self-consistent at the one k-point (¼, ¼, ¼). Each run begins with a rough one in PBEsol, which in a charged cell gives a BRMIX warning, as it starts from neutral atoms. Every run is a single point at a structure that r²SCAN relaxed in our DFT code, in a cell that a learned potential had quenched. A defect's structure is a minimum from a search about one site. It needn't be the lowest there, nor its charge the stable one. The cell has one defect for about 100 O, and a uniform background cancels any charge. Its O are matched to the perfect film's by the least movement, which also names any vacant site, and a distance from the defect is from the nearest of that site and its H. r²SCAN and LAK are meta-GGAs, and HSE06 is a screened hybrid. A hyperfine coupling, as ESR or ENDOR sees it, is between the cell's one unpaired electron and a nucleus, with the atoms at rest, scalar relativity and no spin–orbit coupling. It has an isotropic (Fermi contact) part and a dipolar one, and its principal values include both. The core's polarisation is included for O, and left out for the metals. The nuclear g-factors are 5.586 for ¹H, −0.758 for ¹⁷O, 1.231 for ¹¹⁵In, 1.344 for ⁶⁹Ga and 0.350 for ⁶⁷Zn, from PySCF's table. An atom's spin is that within its own sphere, so the atoms' spins add up to less than one, and H's small sphere holds only about 37% of a neutral H atom's. The spread is the share of the atoms over which the spin lies, by the participation ratio of their spins' sizes. The pattern's standard deviation is that in field of all the ESR lines together, resolved splittings included, from the couplings of all the cell's In, Ga and H, taken as those isotopes, over all directions, at a g of 2 and in a much greater field. It isn't one line's width, and where one nucleus gives most of it, ESR may see separate lines. In, Ga and Zn count as bonded to O within 2.65, 2.35 and 2.5 Å, and to H within 2.45, 2.2 and 2.25, and H to O within 1.3. Sites with no such form, which can be most of them, give no value. Two sites that lead to one form count once, and a quantity is over those that have it in all its methods.", "film's_making": "The film is modelled by 7 cubic, periodic and stoichiometric cells of 156 atoms, with no surface and no hydrogen of their own. A learned potential cooled each from a melt, at 30 K/ps from 1,900 to 700 K, at no pressure. Most compositions were cooled more slowly, but those like this one then tend to crystallise. 1 more of this film's cells was dropped for beginning to crystallise. r²SCAN relaxed the cells to zero pressure, though a cube keeps a shear stress of about 1 GPa, and aged them: it put a vacancy (neutral, and +2) or a proton at each O, or a hydride beside each metal atom, relaxed, undid that and relaxed again, and kept any form that was over 0.04 eV lower with no O–O or metal–metal bond. A wider search can still find lower ones. A sputtered or ALD film isn't made so, and its structure may differ.", "known_errors": "Such a form is almost never the stable one, and many sites have none. Of about 2,100, 99% lay over the mean of the two neighbouring charges in HSE06, and a neutral H atom by 1.7 to 3.2 eV. In eight small radicals in r²SCAN, each element's largest principal values were on average within 3% of those of PySCF with all electrons. In another, whose spin lies in a p orbital of O, r²SCAN's isotropic part there was 50% too large, and HSE06's 4%. At a Zn with spin in its d shell, the core's term that is left out can exceed the isotropic coupling. In six defects' cells in r²SCAN, four k-points moved the largest isotropic coupling by at most 3%, though in three the gap closed, so a larger cell, which wasn't tried, might not hold the electron so. LAK's and HSE06's values are at r²SCAN's structure, and would differ at their own. No second code has repeated a film.", "lab_check": "Against the largest principal values at ten nuclei, of interstitial Zn in ZnSe, H in CaF₂, muonium in MgO and the radicals ZnH, GaO and InO, HSE06's median miss was 5%, with eight within 30%, which passes our bars of 15% and three quarters. r²SCAN's was 5%, and LAK's 6%. But the only Ga and In among them, in GaO and InO, were 46 and 68% too small in HSE06, 30 and 44% in r²SCAN, and 10 and 12% in LAK. We found no measured coupling of a vacancy, or in a film.", "summary_of": "Hyperfine couplings", "density_g/cm³": 5.14, "cells": 7, "the standard deviation of the whole ESR pattern at charge +1, in mT": {"values": 29, "how_many_of_those_are_of_a_form_that": {"is shallow in r²SCAN, and may ionise in a larger cell": 5, "lies over another that a wider search found at its site": 3, "relaxes to another structure in HSE06": 1}, "mean": {"r²SCAN": 51.4, "LAK": 53.2, "HSE06": 53.6}, "standard_deviation": {"r²SCAN": 35.9, "LAK": 38.1, "HSE06": 37.8}, "least": {"r²SCAN": 1.1, "LAK": 1.0, "HSE06": 1.0}, "most": {"r²SCAN": 143.0, "LAK": 153.1, "HSE06": 151.0}}, "⁶⁷Zn's isotropic coupling at the metal with the most spin at charge +1, in MHz": {"values": 8, "how_many_of_those_are_of_a_form_that": {"relaxes to another structure in HSE06": 1, "lies over another that a wider search found at its site": 1, "is shallow in r²SCAN, and may ionise in a larger cell": 1}, "mean": {"r²SCAN": 298, "LAK": 298, "HSE06": 311}, "standard_deviation": {"r²SCAN": 113, "LAK": 114, "HSE06": 112}, "least": {"r²SCAN": 184, "LAK": 183, "HSE06": 194}, "most": {"r²SCAN": 544, "LAK": 546, "HSE06": 559}}, "⁶⁹Ga's isotropic coupling at the metal with the most spin at charge +1, in MHz": {"values": 21, "how_many_of_those_are_of_a_form_that": {"is shallow in r²SCAN, and may ionise in a larger cell": 4, "lies over another that a wider search found at its site": 2}, "mean": {"r²SCAN": 1699, "LAK": 1766, "HSE06": 1775}, "standard_deviation": {"r²SCAN": 649, "LAK": 702, "HSE06": 687}, "least": {"r²SCAN": 792, "LAK": 788, "HSE06": 799}, "most": {"r²SCAN": 3578, "LAK": 3832, "HSE06": 3778}, "mean_by_the_atom's_neighbours,_or_for_a_hydroxyl's_H_by_its_O's": {"3 O (16 values)": {"r²SCAN": 1666, "LAK": 1740, "HSE06": 1737}, "4 O (5 values)": {"r²SCAN": 1804, "LAK": 1847, "HSE06": 1899}}}}